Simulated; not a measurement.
{"formula": "Ba3Ho4O9", "space_group": "R32", "property": "electronic permittivity and Born charges", "method": {"name": "HSE06 perturbation theory, with the ions held, on the structure from r²SCAN", "program": "our DFT code", "known_error": "In our tests of HSE06 on 19 crystals without moments, the electronic permittivity was typically 2% from the measured one, and at worst 35% too low, but no tested crystal had 4f in the core."}, "notes": ["The indices and the reflectance, at normal incidence, hold well below the gap and above the vibrations, and the polarisability is by Clausius and Mossotti's relation. A single permittivity is a mean over directions, and the single index and the reflectance follow from the mean electronic permittivity. The principal indices are listed lowest first, and the birefringence is their spread.", "Tensors have x along a and y in the plane of a and b, and a Born tensor is that of the atom at its site's listed position, with a row for each direction of the field. An element's sites are numbered in the structure's order.", "The structure's stability wasn't tested in HSE06.", "The remaining notes are on the crystal's structure and ground state.", "Ho is calculated as trivalent, with its 4f electrons held in the core, so their moment and levels are left out. Its PAW file is pslibrary's, regenerated with an added f projector that was set by agreement with VASP.", "The gap in r²SCAN is usually too narrow, but the 4f levels that are left out, above all Pr's and Tb's, can really lie inside a wide gap, and make the real one narrower still."], "caution": "The crystal's structure or ground state is in some doubt; see the notes after the results.", "structure": {"cell": {"a": 6.066, "c": 25.263}, "sites": [["Ba", "3a", 0, 0, 0], ["Ba", "6c", 0, 0, 0.4174], ["Ho", "6c", 0, 0, 0.1568], ["Ho", "6c", 0, 0, 0.2819], ["O", "9d", 0.4393, 0, 0], ["O", "18f", 0.0135, 0.5643, 0.4438]], "relaxed_in": "r²SCAN", "starting_structure": "a calculated one from the Materials Project"}, "values": {"electronic_permittivity": 3.7, "refractive_index": 1.92, "principal_refractive_indices": [1.917, 1.917, 1.941], "birefringence": 0.024, "reflectance_below_the_gap": 0.1, "electronic_polarisability_Å3_per_formula_unit": 30.4, "electronic_permittivity_tensor": [[3.67, 0, 0], [0, 3.67, 0], [0, 0, 3.77]], "born_charges_e": [{"site": "Ba1", "mean": 2.73, "tensor": [[2.93, 0, 0], [0, 2.93, 0], [0, 0, 2.33]]}, {"site": "Ba2", "mean": 2.66, "tensor": [[2.81, 0.01, 0], [-0.01, 2.81, 0], [0, 0, 2.35]]}, {"site": "Ho1", "mean": 3.39, "tensor": [[3.17, 0, 0], [0, 3.17, 0], [0, 0, 3.85]]}, {"site": "Ho2", "mean": 3.88, "tensor": [[3.68, 0.06, 0], [-0.06, 3.68, 0], [0, 0, 4.27]]}, {"site": "O1", "mean": -2.6, "tensor": [[-2.16, 0, 0], [0, -3.05, -0.41], [0, -0.56, -2.6]]}, {"site": "O2", "mean": -2.46, "tensor": [[-2.7, -0.44, 0.38], [-0.44, -2.1, 0.37], [0.3, 0.41, -2.58]]}]}, "ground_state": {"method": "r²SCAN", "program": "our DFT code", "energy_above_hull_meV_per_atom": 24, "magnetic_order_without_4f_moments": "none"}, "notes_on_the_results": {"notes": ["The remaining notes are on the crystal's structure and ground state.", "The crystal's relaxation began in space group R3 with 16 atoms in the primitive cell, and ended within 0.03 Å of the higher symmetry of space group R32.", "The crystal lies 24 meV per atom above another structure of this formula, one from our own calculations in space group R-3c."]}, "run_times": {"this_property": ["Our DFT code, HSE06 single point (16 atoms, 16 k-points): 52 s on 16 vCPUs (AMD EPYC).", "Our DFT code, HSE06 DFPT permittivity and Born charges with their ground state (16 atoms, 16 k-points): 13 min on 16 vCPUs (Intel Xeon).", "Together these used 3.6 vCPU-hours."]}}